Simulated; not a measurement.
{"formula": "La2AlSi3", "space_group": "Imm2", "property": "Bader charges", "method": {"name": "r²SCAN, with Bader's analysis of the density", "program": "our DFT code", "known_error": "In our tests on over 100 crystals, our DFT code's and VASP's mean charges of an element differed by 0.01 e in the median, and by about 0.3 e at most, in perchlorates, where our DFT code's match a calculation with all the electrons."}, "notes": ["Sites are numbered by element in the order of the structure's list, and are given only where an element's atoms differ by 0.05 e or more.", "A Bader charge is not an oxidation state: in a salt it's usually smaller, and in an alloy it also counts how the atoms share the space.", "Our own script averages the atoms' charges, and gives any maximum of the density on a bond between two like atoms of a non-metal or metalloid to those atoms.", "Electrons between the atoms, as in an electride, count as an atom's unless the density has a maximum there."], "values": {"mean_charges_e": {"La": 1.38, "Al": 0.99, "Si": -1.25}, "charges_of_unlike_sites_e": {"Si1": -1.31, "Si2": -0.73, "Si3": -1.72}, "mean_basin_volumes_Å3": {"La": 22.9, "Al": 13.8, "Si": 24.9}}, "structure": {"cell": {"a": 4.357, "b": 4.364, "c": 14.148}, "sites": [["La", "2a", 0, 0, 0], ["La", "2b", 0, 0.5, 0.2414], ["Al", "2a", 0, 0, 0.4118], ["Si", "2a", 0, 0, 0.5835], ["Si", "2b", 0, 0.5, 0.6605], ["Si", "2b", 0, 0.5, 0.8268]], "relaxed_in": "r²SCAN", "starting_structure": "a calculated one from the Alexandria database"}, "ground_state": {"method": "r²SCAN", "program": "our DFT code", "energy_above_hull_meV_per_atom": 2, "magnetic_order": "none"}, "run_times": {"this_property": ["Our DFT code, r²SCAN single point with Bader charges (6 atoms, 720 k-points): 27 s on 4 vCPUs (AMD EPYC)."]}}